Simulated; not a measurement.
{"formula": "Cs2CaMgAs2", "space_group": "P-4m2", "property": "refractive index and optical absorption", "method": {"name": "r²SCAN+rVV10 by independent particles, moved to HSE06's gap, without excitons, local fields, phonons or spin–orbit coupling", "program": "dft", "known_error": "In our tests on 54 crystals with direct gaps over 1.2 eV, it missed the refractive index measured below the gap by 3% on average, while Abbe numbers were about a quarter too high, and absorption near the edge was often only half the measured."}, "notes": ["The onsets share the error of HSE06's gap. In our tests on 150 semiconductors to which it gave 1 to 4 eV, HSE06 missed the measured gap by 0.3 eV on average, and was up to about 1 eV too narrow in ionic ones.", "The remaining notes are on the crystal's structure and ground state.", "The gap in r²SCAN+rVV10 is typically 20 to 30% too narrow, by our tests."], "caution": "Some of these results are doubtful; see the notes after them.", "values": {"refractive_index_at_long_wavelengths": 2.5, "electronic_permittivity": 6.27, "refractive_index_at_589_nm": 2.88, "refractive_index_at_589_nm_by_polarisation": {"across c": 2.91, "along c": 2.82}, "birefringence_at_long_wavelengths": 0.017, "birefringence_at_589_nm": 0.084, "abbe_number": null, "onset_of_direct_absorption_at_1_per_μm_eV": 2.22, "onset_above_band_gap_eV": 0.26, "onset_of_direct_absorption_at_10_per_μm_eV": 2.82, "direct_absorption_at_589_nm_per_μm": 0.58, "efficiency_of_an_ideal_solar_cell_0.5_μm_thick_by_direct_absorption_percent": 16.4}, "structure": {"cell": {"a": 4.871, "c": 8.375}, "sites": [["Cs", "2g", 0, 0.5, 0.3673], ["Ca", "1a", 0, 0, 0], ["Mg", "1b", 0.5, 0.5, 0], ["As", "2g", 0, 0.5, 0.822]], "relaxed_in": "r²SCAN+rVV10", "starting_structure": "a calculated one from the Open Quantum Materials Database"}, "ground_state": {"method": "r²SCAN+rVV10", "program": "dft", "energy_above_hull_meV_per_atom": 15, "magnetic_order": "none"}, "notes_on_the_results": {"notes": ["Every transition is moved up by 0.30 eV, which makes the least direct gap 2.07 eV, as in HSE06. The band gap in HSE06 is 1.96 eV, and without phonons nothing is absorbed between the two.", "The transition across r²SCAN+rVV10's least direct gap, at Γ, is allowed: its Kane energy 2|p|²/m is 1.82 eV, as a mean over polarisations (2.7 across c and 0.00 along c). That is summed over the 2 transitions within about 0.03 eV of the lowest.", "Some polarisation reaches 1 per μm at 2.12 eV, and at 2.34 eV all of them do, a spread of 0.22 eV. By axis, it is first reached at 2.12 eV across c and 2.34 eV along c.", "Up to 9 eV, the mean ε₂, smoothed by 0.1 eV, has peaks of 12 at 4.1 eV and 2.3 at 8.1 eV.", "Light of 589 nm lies above the direct gap, so the index there is the real part of a complex one, which we haven't tested and which can change fast with the wavelength. The mean index rises by 0.3718 from 656 to 486 nm, for an Abbe number of 5.1, which doesn't count, since the crystal absorbs at or near those wavelengths.", "Sunlight (AM1.5G) offers 15.6 mA/cm² above the band gap of 1.96 eV, of which a film 500 nm thick on a mirror, with no reflection at its front, absorbs 10.8 by direct transitions. With only the radiative loss of a perfect absorber with that gap, a film's efficiency would be 16.4%.", "Spin–orbit coupling, which is left out, narrows the band gap by 0.07 eV, and may move the onsets by as much."]}, "run_times": {"this_property": ["HSE06 single point with band energies (6 atoms, 75 k-points, bands at 6 k-points): 26 s on 16 vCPUs (Intel Xeon).", "r²SCAN+rVV10 single point with independent-particle optics (6 atoms, 96 k-points, 48-point k-mesh for the optics, 74 bands, k·p interpolation between the k-points): 41 s on 4 vCPUs (Intel Xeon).", "r²SCAN+rVV10 single point with independent-particle optics (6 atoms, 96 k-points, 1 k-point for the optics, 18 empty bands): 21 s on 4 vCPUs (Intel Xeon).", "Together these used 11 vCPU-minutes."]}}